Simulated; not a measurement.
{"formula": "Ba2Se3S", "space_group": "P1", "property": "refractive index and optical absorption", "method": {"name": "r²SCAN+rVV10 by independent particles, moved to HSE06's gap, without excitons, local fields, phonons or spin–orbit coupling", "program": "dft", "known_error": "In our tests on 54 crystals with direct gaps over 1.2 eV, it missed the refractive index measured below the gap by 3% on average, while Abbe numbers were about a quarter too high, and absorption near the edge was often only half the measured."}, "notes": ["Local fields, which are strong in a molecule or a molecular ion, would lower the index most along its bonds, and can halve the birefringence.", "The onsets share the error of HSE06's gap. In our tests on 150 semiconductors to which it gave 1 to 4 eV, HSE06 missed the measured gap by 0.3 eV on average, and was up to about 1 eV too narrow in ionic ones.", "Coordinates of k are in the reciprocal axes of the conventional cell.", "The remaining notes are on the crystal's structure and ground state.", "The gap in r²SCAN+rVV10 is typically 20 to 30% too narrow, by our tests."], "values": {"refractive_index_at_long_wavelengths": 2.42, "electronic_permittivity": 5.87, "refractive_index_at_589_nm": 2.97, "refractive_index_at_589_nm_by_polarisation": {"perpendicular to the ab plane": 2.25, "at 21° from a": 2.47, "at 6° from b": 3.91}, "birefringence_at_long_wavelengths": 0.751, "birefringence_at_589_nm": 1.665, "abbe_number": null, "onset_of_direct_absorption_at_1_per_μm_eV": 2.1, "onset_above_band_gap_eV": 0.39, "onset_of_direct_absorption_at_10_per_μm_eV": 2.28, "direct_absorption_at_589_nm_per_μm": 1.1, "efficiency_of_an_ideal_solar_cell_0.5_μm_thick_by_direct_absorption_percent": 16.4}, "structure": {"cell": {"a": 4.877, "b": 5.402, "c": 8.501, "alpha": 85.95, "beta": 73.9, "gamma": 63.67}, "sites": [["Ba", "1a", 0, 0, 0], ["Ba", "1a", 0.2397, 0.4988, 0.4918], ["Se", "1a", 0.6194, 0.0321, 0.7171], ["Se", "1a", 0.6194, 0.4638, 0.7746], ["Se", "1a", 0.839, 0.5493, 0.2227], ["S", "1a", 0.3908, 0.9561, 0.2679]], "relaxed_in": "r²SCAN+rVV10", "starting_structure": "a calculated one from the Open Quantum Materials Database"}, "ground_state": {"method": "r²SCAN+rVV10", "program": "dft", "energy_above_hull_meV_per_atom": 24, "magnetic_order": "none"}, "notes_on_the_results": {"notes": ["Every transition is moved up by 0.64 eV, which makes the least direct gap 1.96 eV, as in HSE06. The band gap in HSE06 is 1.71 eV, and without phonons nothing is absorbed between the two.", "The transition across r²SCAN+rVV10's least direct gap, at the zone-boundary point k = (0.5, 0, 0), is weak: its Kane energy 2|p|²/m is 0.02 eV, as a mean over polarisations. The first transition at that point whose mean Kane energy is 1 eV or more lies 2.50 eV higher.", "Some polarisation reaches 1 per μm at 2.08 eV, and at 2.32 eV all of them do, a spread of 0.24 eV. The first polarisation lies at 7° from b and the last at 31° from a, 85° apart.", "Up to 9 eV, the mean ε₂, smoothed, has peaks of 5.5 at 2.4 eV, 6.2 at 4.4 eV and 7.2 at 5.1 eV.", "Light of 589 nm lies above the direct gap, so the index there is the real part of a complex one, which we haven't tested and which can change fast with the wavelength. The mean index doesn't rise from 656 nm to 486, where it is 2.73 and 2.32, so it has no Abbe number.", "Sunlight (AM1.5G) offers 22.2 mA/cm² above the band gap of 1.71 eV, of which a film 500 nm thick on a mirror, with no reflection at its front, absorbs 12.8 by direct transitions. With only the radiative loss of a perfect absorber with that gap, a film's efficiency would be 16.4%."]}, "run_times": {"this_property": ["HSE06 single point with band energies (6 atoms, 90 k-points, bands at 8 k-points): 48 s on 16 vCPUs (AMD EPYC).", "r²SCAN+rVV10 single point with independent-particle optics, 2 runs (6 atoms, 90 k-points): 43 s (1 k-point for the optics, 21 empty bands) and 12 min (44 empty bands) on 4 vCPUs (AMD EPYC).", "Together these used 65 vCPU-minutes."]}}